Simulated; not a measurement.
{"formula": "Ca3Ga2N4", "space_group": "C2/c", "property": "point defect", "of": {"defect": "Ga on N's site", "site": ["N", "8f", 0.1178, 0.325, 0.0185]}, "method": {"name": "DD-RSH-CAM supercell at one k-point, with the atoms held where r²SCAN left them after a search in PBEsol, and corrected for its size", "program": "VASP 6.6.1, with our DFT code for the band gap and the permittivities, our DFT code for the search for higher spins, and pydefect 0.10.1 for the correction", "known_error": "This sort of defect wasn't checked systematically, but donors' levels deeper than 0.1 eV were 0.4 eV from measured ones on average, and anion vacancies' 0.2 eV."}, "notes": ["The remaining notes are on the crystal's structure and ground state.", "The gap in r²SCAN is typically 20 to 30% too narrow, by our tests."], "caution": "Some of these results are doubtful; see the notes after them.", "values": {"host_band_gap_eV": 3.54, "stable_charges": null, "transition_levels": [{"charges": "+4/+1", "above_valence_band_eV": null, "below_conduction_band_eV": null}, {"charges": "+1/0", "above_valence_band_eV": null, "below_conduction_band_eV": null}, {"charges": "0/-1", "above_valence_band_eV": 2.18, "below_conduction_band_eV": 1.36}, {"charges": "-1/-2", "above_valence_band_eV": 3.0, "below_conduction_band_eV": 0.54}]}, "structure": {"cell": {"a": 10.628, "b": 8.321, "c": 5.553, "beta": 91.19}, "sites": [["Ca", "4e", 0, 0.1016, 0.25], ["Ca", "8f", 0.1163, 0.3647, 0.5449], ["Ga", "8f", 0.203, 0.1192, 0.9054], ["N", "8f", 0.1178, 0.325, 0.0185], ["N", "8f", 0.158, 0.0812, 0.568]], "relaxed_in": "r²SCAN", "starting_structure": "a measured one from the Crystallography Open Database"}, "ground_state": {"method": "r²SCAN", "program": "our DFT code", "energy_above_hull_meV_per_atom": 0, "magnetic_order": "none"}, "notes_on_the_results": {"notes": ["Charges from +4 to −2 were calculated, in a supercell of 72 atoms whose images lie 10.0 Å apart. There, at one mean-value k-point, away from Γ, VASP relaxed 23 defect structures with PBEsol, and then, with r²SCAN, the best at each charge that the defect held. A relaxation stops, often at its first step in the second functional, once it is predicted to gain under 4 meV more in the first or 8 meV in the second, and that gain is counted. One that runs out of steps may have up to 50 meV left. The size correction (after Kumagai and Oba) uses a static permittivity of 16 to 23 by axis. Of two sites it is on the one that is lowest at a charge of −2, by 1.72 eV in PBEsol. Its other charges were started only there, and on another site its levels may differ.", "VASP then ran DD-RSH-CAM on eight of the defect's structures and on the perfect cell, with the atoms held. Those are the states that were stable in r²SCAN or might become so, and the hybrid hasn't tested any other charge. The valence-band top is the perfect cell's highest level, moved by r²SCAN's step from its k-point to the true top, and the gap of 3.5 eV is DD-RSH-CAM's by our DFT code. DD-RSH-CAM's share of exact exchange falls from 100% at short range to 18% at long range, which is the inverse of the crystal's electronic permittivity, and is half way between at 0.3 Å.", "The level (0/−1) lies 2.18 eV above the valence-band top and 1.36 eV below the conduction-band bottom. (−1/−2) lies 3.00 eV above the valence-band top and 0.54 eV below the conduction-band bottom.", "At a charge of −2, it has 2 Ga at 2.30 to 2.34 Å and 5 Ca at 2.58 to 2.90 Å, where N had 2 Ga at 2.00 to 2.04 Å and 5 Ca at 2.53 to 2.94 Å, and lies 0.3 Å off the site. At a charge of −1, with one unpaired electron and 50% of the atoms' spin on one Ga, it has 2 Ga at 2.33 to 2.36 Å and 5 Ca at 2.61 to 2.93 Å, where N had 2 Ga at 2.00 to 2.04 Å and 5 Ca at 2.53 to 2.94 Å, and lies 0.3 Å off the site. At a charge of 0, with two unpaired electrons and 43% of the atoms' spin on one Ga, it has 2 Ga at 2.40 Å and 5 Ca at 2.62 to 3.03 Å, where N had 2 Ga at 2.00 to 2.04 Å and 5 Ca at 2.53 to 2.94 Å, and lies 0.3 Å off the site. At a charge of +1, with one unpaired electron and 41% of the atoms' spin on one Ga, it has 2 Ga at 2.41 Å and 5 Ca at 2.62 to 3.16 Å, where N had 2 Ga at 2.00 to 2.04 Å and 5 Ca at 2.53 to 2.94 Å, and lies 0.3 Å off the site. At a charge of +4, it has 3 N at 2.02 to 2.23 Å and 1 Ga at 2.45 Å, where N had 2 Ga at 2.00 to 2.04 Å and 4 Ca at 2.53 to 2.65 Å (of which 4 Ca are now 2.81 to 4.35 Å away and 1 Ga is now 2.47 Å away), and lies 1.7 Å off the site, and one Ga atom has moved 1.2 Å away from the defect's site.", "Where a closed shell's last filled and first empty orbitals lay close in energy and were at least partly localised, our DFT code relaxed it in r²SCAN both without spin and as a triplet. For the charge of +2, where they lay 0.74 eV apart, the triplet was then relaxed in VASP too, and there it lies 0.05 eV higher than the closed shell. So the spin at +2 is unsure in r²SCAN. Our DFT code then ran DD-RSH-CAM on both spins, each held at its own structure in r²SCAN. In DD-RSH-CAM the triplet at +2 is 0.03 eV higher than the closed shell. That is too near for DD-RSH-CAM to settle the spin. No state with opposed spins and no net moment was sought.", "No charge more positive than +4 was calculated, though it may reach one, so a level may be missing. Each charge's spin was chosen in PBEsol, unless a triplet was run as above, and at a k-point that splits degenerate levels, so a higher one may be the true one. Only the nearest neighbours are listed, so longer bonds may be left out.", "The study in r²SCAN has these doubts, which the hybrid hasn't tested. A separate search, for the crystal's doping limits, found this defect lower, with a formation energy at the valence-band top of −0.14 eV at a charge of +4 and 1.13 eV at +3, though perhaps on another site. So a stable charge or a level may be missing or wrong here.", "At some charges this defect may have a lower structure than the one that is described here, on this site or another. So the values that this is likeliest to change aren't given, and the others are for the structures that were found."]}, "run_times": {"this_property": ["Our DFT code, r²SCAN DFPT permittivity and Born charges with their ground state (18 atoms, 72 k-points, further k-points of its own for the field's response): 46 s on 16 vCPUs (AMD EPYC).", "Our DFT code, RPA@r²SCAN dielectric matrix at one q-point with its ground state (18 atoms, 2 k-points, 1,024 empty bands, 150 eV screening cutoff): 24 s on 16 vCPUs (AMD EPYC).", "Our DFT code, DD-RSH-CAM single point (18 atoms, 36 k-points): 80 s on 16 vCPUs (AMD EPYC).", "Our DFT code, r²SCAN single point (18 atoms, 36 k-points): 9 s on 4 vCPUs (AMD EPYC).", "Our DFT code, HSE06 single point (18 atoms, 36 k-points): 60 s on 16 vCPUs (AMD EPYC).", "Our DFT code, r²SCAN single point with band energies (18 atoms, 90 k-points, bands at 4 k-points): 18 s on 4 vCPUs (AMD EPYC).", "Our DFT code, r²SCAN DFPT Γ-point phonons, permittivity and Born charges with their ground state (18 atoms, 72 k-points, further k-points of its own for the field's response): 47 s on 16 vCPUs (AMD EPYC).", "pydefect, finite-size charge corrections, 41 runs: 2 to 6 s each on 4 vCPUs, summing to 2.1 min.", "Our DFT code, r²SCAN relaxation of a supercell's atoms, to compare its spins, 2 runs (72 atoms, 1 k-point): 43 s (2 steps) and 2.9 min (spin-polarised, 5 steps) on 4 vCPUs (Intel Xeon).", "Our DFT code, DD-RSH-CAM single point of a supercell, to compare its spins, 2 runs (72 atoms, 1 k-point): 8.2 min and 9.2 min (spin-polarised) on 4 vCPUs (Intel Xeon).", "Its runs, timed or not, include those on the perfect crystal, and the semilocal search for the defect's structures."]}}